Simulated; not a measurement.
{"formula": "Mo2RhIr5", "space_group": "Amm2", "property": "optical response and colour of a metal", "method": {"name": "r²SCAN", "program": "dft", "known_error": "In our tests on 21 metals, its reflectance near 633 nm missed the measured one by 4 percentage points in the median, but by 19 to 28 in copper, TiN and AuAl₂, and in an earlier test by 38 in VN."}, "notes": ["The spectrum is that of independent particles, without local fields or spin–orbit coupling. The free electrons' damping isn't calculated, but taken as 0.1 eV. The transitions between bands are smeared by 0.1 eV, and their lifetimes, which would smooth peaks and dips, are left out.", "A reflectance is a flat surface's at normal incidence, and the colour is that of its mirror reflection in daylight. They and ε are means over polarisations. The film is free-standing and has that mean ε, and the sunlight is AM1.5G. The sphere is far smaller than the wavelength, and a value for a range is a mean over photon energy. The dip is the lowest clear local minimum from 390 to 750 nm, and its place is only rough.", "The lowest plasmon is taken as the first energy at which ε₁ rises through zero with an ε₂ under 2, or under 5 if that zero is sharp."], "values": {"unscreened_plasma_energy_of_free_electrons_eV": 5.18, "least_unscreened_plasma_energy_over_polarisations_eV": 4.97, "polarisation_of_plasmon_and_onset": "none, as they are those of the mean ε", "lowest_plasmon_eV": null, "interband_onset_eV": null, "reflectance_percent": {"450 nm": 64, "550 nm": 62, "633 nm": 61, "650 nm": 61}, "permittivity_at_633_nm": {"ε1": 12, "ε2": 43}, "dip_in_reflectance": {"wavelength_nm": 740, "reflectance_percent": 60}, "interband_ε2": {"0.5 eV": 67, "0.75 eV": 63, "1 eV": 47, "1.25 eV": 42, "1.5 eV": 38, "2 eV": 43, "3 eV": 40, "5 eV": 11}, "colour_CIELAB": {"L*": 83, "a*": 0, "b*": -2, "C*": 2}, "sunlight_absorbed_by_an_opaque_piece_percent": 35, "daylight_through_a_10_nm_film_percent": 9, "width_of_hyperbolic_range_eV": 0.0, "absorption_of_a_small_sphere_in_water_um2_per_um3": {"400 to 700 nm": 5.9, "700 to 1350 nm": 3.2}, "mean_interband_ε2_from_800_to_2500_nm": 50}, "structure": {"cell": {"a": 4.381, "b": 5.498, "c": 9.511}, "sites": [["Mo", "2a", 0, 0, 0], ["Mo", "2b", 0.5, 0, 0.3325], ["Rh", "2a", 0, 0, 0.4989], ["Ir", "2b", 0.5, 0, 0.8315], ["Ir", "4d", 0, 0.2488, 0.7493], ["Ir", "4e", 0.5, 0.2487, 0.5819]], "relaxed_in": "r²SCAN", "starting_structure": "a calculated one from the Open Quantum Materials Database"}, "ground_state": {"method": "r²SCAN", "program": "dft", "energy_above_hull_meV_per_atom": 0, "magnetic_order": "none"}, "notes_on_the_results": {"notes": ["The free electrons' plasma energy is 5.18 eV (5.0 along a, 5.2 along b and 5.4 along c). The mean ε₁ first rises through zero at 1.06 eV, but with an ε₂ of 46 that is too damped to count as a plasmon. The mean ε has no plasmon up to 24 eV.", "The mean ε₂ of the transitions between bands is already over 1 at 0.3 eV, the lowest energy that is looked at, so no onset is given.", "At 633 nm, by axis, ε is 6.4 + 61i along a, 15 + 34i along b and 15 + 35i along c. Depending on the polarisation, it reflects 69% along a, 58% along b and 58% along c, a contrast of 11 points.", "The absorption of a small sphere of it in water has no strong, clear peak between 0.5 and 5 eV, but rises to 32 μm² per μm³ by 5 eV. The sphere's plasmon needs ε₁ near −3.5 and a small ε₂.", "From 2.13 eV to 3.12 eV, ε₁ is negative for one polarisation and positive for another, and that is the widest of several such stretches. But to count as hyperbolic it has to be larger in size than ε₂ in both, and no such range is 0.05 eV wide. Within that stretch it comes nearest at 2.73 eV, where ε is −9.7 + 42i along a, 9.3 + 40i along b and 8.5 + 40i along c."]}, "run_times": {"this_property": ["r²SCAN single point with independent-particle optics (8 atoms, 480 k-points, 120-point k-mesh for the optics, 143 bands, k·p interpolation between the k-points): 90 s on 4 vCPUs (AMD EPYC)."]}}